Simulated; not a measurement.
{"title": "A matched pair for the selective deposition of Al: AlHMe₂, with SiMe₃(NMe₂) as the inhibitor, on TiN(100) and on SiO₂", "precursor": "AlHMe₂ [hydridodimethylaluminium]", "inhibitor": "SiMe₃(NMe₂) [(dimethylamino)trimethylsilane]", "co-reactant": "H₂ [hydrogen]", "series": ["Selective deposition: each precursor, after SiMe₃(NMe₂) [(dimethylamino)trimethylsilane], on two surfaces. The first is bare TiN(100), and the second is amorphous SiO₂ with 4.1 OH per nm²"], "method": "Plane-wave PAW DFT, on periodic slabs. Learned potentials quenched any glass and proposed the poses and paths, and r²SCAN+rVV10 refined the lowest, so it gives the structures, bond lengths and charges. The other functionals' energies are single points on those structures, with hybrids only where the slab has a gap. A lower pose or path may exist, and only a few sorts of first reaction were searched. On a layer those were up to three sorts at what is left of the surface, and one attack on the inhibitor.", "known_errors": "Such calculations failed our test of whether they predict a measured selectivity. A kinetic rule, which we fixed beforehand, turned their energies into a call of growth on one surface, on the other, or with no selectivity. It was right for 22 of 50 published cases (44%), where always saying “no selectivity” is right for 25. Of the 25 selective cases it got 6 and had 3 backwards, and it called 9 of the other 25 selective. Where all the functionals agreed it was right for 19 of 38. On 24 further cases it got 11, as does that same guess. This tests the slabs, the energies and that rule together, and says nothing of any one energy's accuracy. The simpler comparisons of rates that are given here weren't tested themselves, and neither they nor the methods' agreement should be read as a forecast of whether or where a film grows. Each surface is one small, ideal patch, which is taken to stay as it is. A rate is that of the most reactive site that was found, however scarce, so a face with few such sites can seem as reactive as one with many. Steps, grain boundaries, dirt, later reactions, the precursor's decomposition in the gas and the growth of nuclei are left out, so a ratio of first steps' rates isn't a film's selectivity. This method's transition states missed our check against measurements: r²SCAN+rVV10 put 18 of 19, mostly of small molecules on silicon and metals, lower against the gas than experiments do, and was off by 0.38 eV on average (76% of their mean size, or 3.7 decades in a rate at 250 °C), and rev-vdW-DF2 by 0.30 eV (59%). A second check judged r²SCAN+rVV10's mean errors by pass marks that we fixed beforehand. Its measurements are mostly of small molecules, and its desorptions mostly of weakly bound ones, near 200 K. The 55 free-energy barriers to desorption from metals were 22% off, mostly too high, which passes, but is no better than guessing one value for all (rev-vdW-DF2 was 30% off, mostly too low, and misses). Without Au and Ag r²SCAN+rVV10's error is 32%, which would miss. The 31 on bare oxides and graphite were 18% off, which passes (rev-vdW-DF2 was 29% off, and misses). The 20 prefactors of desorption were 1.5 decades off, mostly too high, which only just passes, but is no better than guessing one value for all. The 16 free-energy barriers to a first reaction on metals were 26% off, mostly too low, which misses (rev-vdW-DF2 was 26% off, mostly too low, and misses). The 14 free-energy barriers to a layer's decomposition on metals were 51% off, mostly too high, which misses, and is no better than guessing one value for all (rev-vdW-DF2 was 50% off, and misses). The worst was four times too high, in a perfect layer that left its fragments no free site, and 3 more layers gave no value. The 10 chances that a precursor reacts at a collision were 4.2 decades off, too high in 8, which misses, and is no better than guessing one value for all (rev-vdW-DF2 was 4.0 decades off, too high in 8, and misses). About half of those references are our estimates from the dose that saturates a face, whereas the calculation is for its best site. The 12 chances that H₂ or CH₄ reacts at a collision with a metal were 1.6 decades off, too high in 12, which passes (rev-vdW-DF2 was 1.0 decades off, too high in 10, and passes). The 43 full layers' densities were 27% off, which misses. On metals the outcome was right for 42 of 43 molecules that react on heating, and 18 of 27 that leave whole, which misses. Another 5 of its slowest cases hadn't ended. No rate was checked for a precursor of Mo, Ru or Hf, on a native oxide, or for any precursor on a layer. The SiO₂ slab isn't in its lowest form. The values here count from the slab as it was prepared, unless they say otherwise.", "definitions": "Energies are electronic ones, in eV, with no zero-point term. A binding energy, a top and a reaction energy count from the surface and the molecule apart, and are negative where they lie lower. A reaction's top is its highest saddle, or what stands in for one, and its products may lie higher still. Its barrier is that top above the whole molecule's bound state, as it's given. No barrier was searched between that state and the gas or a path's start, so the desorption barrier is taken as the binding's size. A reaction's values are those of the site where its path was followed, and its product may lie lower at another. A table of the fastest reaction's rates takes each method's own fastest at each temperature. But on a layer each reaction's way in from the gas was followed too, and gives the top where it's the harder step. A layer's loss counts from the intact layer, with any co-reactant apart. It's that of one of the better-held molecules, so a weaker one may go sooner, and the last ones later. A method that has no value for it is given r²SCAN+rVV10's in the fates. Those and the uptakes are a freshly dosed layer's, before any co-reactant. A star marks what is bound to the surface, and ·H a molecule or ligand that has taken up a hydrogen.", "rates": {"about": "Rates are by transition-state theory, from each named method's energies on r²SCAN+rVV10's structures, with a value for each temperature. The spread is the range of the methods' logarithms. rev-vdW-DF2 and optB88-vdW are close kin, so their agreement shows little. Gases are ideal, with their translation, rigid rotation, symmetry number and spin. Calculated vibrations are r²SCAN+rVV10's harmonic ones, of the whole molecule and of the surface's light atoms that it engages. A small imaginary one counts as real, and any under 50 cm⁻¹ is raised to that. Vibrations from the clean face are r²SCAN+rVV10's harmonic ones for the same sort of state without the inhibitor, so they leave out any entropy that crowding takes. Estimated vibrations come from a rule of ours, which turns a gas's rigid motions into soft vibrations and is fitted to calculated ones, so their prefactors are only typical ones. On 919 calculated states, most of them outside that fit, it misses the free energy's thermal part by 12% on average (about 13-fold in a rate at 280 °C), and by far more with bulky ligands, so it's shifted to match a like calculated state where there is one. Every site is taken to cover 0.2 nm², to match the calculated one, to ignore its neighbours and to trap each molecule that strikes it while it's empty. Desorption follows from that by detailed balance. “At once” marks a constant over kT/h, about 10¹³ s⁻¹, where this theory fails and no spread is given. A reaction's rate is how fast an unreacted site is converted for good, if that were its only reaction. A product can fall back until its by-product leaves, or until a further step uses it up, which is assumed to take a second. Only the time that a site spends unreacted is counted, so a rate can exceed that step's. A layer's group that leaves as a molecule counts as lost only once it's in the gas. An H atom that splits off an arriving molecule on a metal is assumed not to return. The rate includes the wait for a molecule, so it can't exceed the collisions, and methods that all reach that limit may still differ on the barrier. Tunnelling, other conformers and a weakly bound molecule's free gliding are left out, so the spread isn't the whole error. These are single steps on an ideal face, and not rates of growth.", "celsius": [150, 250, 350], "pressures_Pa": {"precursor": 10, "inhibitor": 100, "co-reactant": 100}}, "surfaces": {"TiN(100)": {"is": "bare TiN(100)", "work_function_eV": {"r²SCAN+rVV10": 2.79}}, "SiO₂": {"is": "amorphous SiO₂ with 4.1 OH per nm²", "note": "This is one patch of 1.5 nm² of one glass, whose sites differ from each other and from other patches'. It has strained small rings, and hollows about 5 Å deep.", "slab's_band_edges_from_the_vacuum_eV": {"r²SCAN+rVV10": {"highest_filled": -8.15, "lowest_empty": -1.93}, "HSE06-D3(BJ)": {"highest_filled": -9.09, "lowest_empty": -1.75}}}}, "precursor_on_the_clean_surfaces": {"TiN(100)": {"cell": "1.16 nm², 104 atoms before the gas, 3×3 k-points and 510 eV", "whole_molecule": {"held_by": "1 bond between its Al and the face's N and 1 bond between its H and the face's Ti", "shortest_distances_Å": {"its Al to the face's N": 1.91, "its H to the face's Ti": 1.95}, "its_most_stretched_bond": "Al–H, by 6%", "bader_charge_of_the_bound_molecule_e": 0.07, "binding_energy_eV": {"r²SCAN+rVV10": -2.58, "rev-vdW-DF2": -2.23, "optB88-vdW": -2.31, "spread": "0.35 eV (14%)"}, "vibrations": "calculated", "desorption": {"log10_prefactor_per_second_at_250_C": 19.1, "log10_rate_constant_per_second": {"r²SCAN+rVV10": [-10.3, -4.6, -0.8], "rev-vdW-DF2": [-6.0, -1.2, 2.0], "optB88-vdW": [-7.0, -2.0, 1.3], "spread": [4.3, 3.4, 2.8]}}}, "fastest_reaction_by_r²SCAN+rVV10_at_250_C": {"equation": "AlHMe₂ → C₂H₆Al* + H*, by C–H scission, on the face's metal atoms", "doubts": ["Some of these results are doubtful; see the notes after them."], "sort": "scission of one of its C–H bonds on the face's metal atoms", "lengths_at_its_top_Å": {"C–H, parting": 1.79}, "bader_charge_of_the_gas's_atoms_at_its_end_e": -0.86, "barrier_eV": {"r²SCAN+rVV10": 1.84, "rev-vdW-DF2": 1.84, "optB88-vdW": 1.84, "spread": "0.00 eV (0%)"}, "top_eV": {"r²SCAN+rVV10": -0.74, "rev-vdW-DF2": -0.39, "optB88-vdW": -0.47, "spread": "0.35 eV (47%)"}, "reaction_energy_eV": {"r²SCAN+rVV10": -1.52, "rev-vdW-DF2": -0.99, "optB88-vdW": -1.16, "spread": "0.53 eV (35%)"}, "vibrations": "calculated", "log10_prefactor_per_second_at_250_C": 12.5, "notes_on_the_results": {"doubts": ["By r²SCAN+rVV10 at 250 °C its H could return within a second, so its rate holds only if that H is carried off."]}}, "log10_rate_of_the_fastest_reaction_per_site_per_second": {"r²SCAN+rVV10": [-4.0, -1.3], "rev-vdW-DF2": [-3.9, -1.3], "optB88-vdW": [-3.9, -1.3]}, "other_reactions": [{"equation": "AlHMe₂ → C₂H₆Al* + H*, by C–H scission, with the H going to the face's N", "r²SCAN+rVV10": {"top_eV": -1.03, "reaction_energy_eV": -1.17}, "notes_on_the_results": {"doubts": ["At 250 °C its product mostly falls back."]}}, {"equation": "AlHMe₂ → AlMe₂* + H*", "r²SCAN+rVV10": {"top_eV": -0.72, "reaction_energy_eV": -1.1}, "notes_on_the_results": {"doubts": ["At 250 °C its product mostly falls back."]}}]}, "SiO₂": {"cell": "1.45 nm², 101 atoms before the gas, 1×1 k-points and 540 eV", "doubts": ["Some of these results are doubtful; see the notes after them."], "whole_molecule": {"held_by": "1 bond between its Al and the face's O and 2 dihydrogen bonds between its H and the face's H", "shortest_distances_Å": {"its Al to the face's O": 1.94, "its H to the face's H": 1.74}, "its_most_stretched_bond": "Al–H, by 4%", "bader_charge_of_the_bound_molecule_e": 0.09, "binding_energy_eV": {"r²SCAN+rVV10": -1.38, "rev-vdW-DF2": -1.2, "optB88-vdW": -1.3, "HSE06-D3(BJ)": -1.37, "ωB97M-V": -1.26, "spread": "0.18 eV (13%)"}, "vibrations": "calculated", "desorption": {"log10_prefactor_per_second_at_250_C": 18.2, "log10_rate_constant_per_second": {"r²SCAN+rVV10": [2.8, 5.7, 7.7], "rev-vdW-DF2": [4.9, 7.5, 9.2], "optB88-vdW": [3.8, 6.5, 8.4], "HSE06-D3(BJ)": [3.0, 5.9, 7.9], "ωB97M-V": [4.2, 6.9, 8.7], "spread": [2.1, 1.8, 1.5]}}}, "fastest_reaction_by_r²SCAN+rVV10_at_250_C": {"equation": "O–H* + AlHMe₂ → O–AlHMe* + CH₄", "sort": "exchange of its Me with the face's O–H", "lengths_at_its_top_Å": {"O–H, parting": 1.11, "Al–C, parting": 2.05, "H–C, forming": 1.56, "Al–O, forming": 1.82}, "barrier_eV": {"r²SCAN+rVV10": 0.35, "rev-vdW-DF2": 0.34, "optB88-vdW": 0.38, "HSE06-D3(BJ)": 0.41, "ωB97M-V": 0.52, "spread": "0.18 eV (51%)"}, "top_eV": {"r²SCAN+rVV10": -1.03, "rev-vdW-DF2": -0.86, "optB88-vdW": -0.92, "HSE06-D3(BJ)": -0.95, "ωB97M-V": -0.74, "spread": "0.29 eV (28%)"}, "reaction_energy_with_the_by_product_in_the_gas_eV": {"r²SCAN+rVV10": -2.87, "rev-vdW-DF2": -2.67, "optB88-vdW": -2.78, "HSE06-D3(BJ)": -2.78, "ωB97M-V": -2.77, "spread": "0.20 eV (7%)"}, "desorption_barrier_of_the_by_product_eV": "The products lie under 0.1 eV higher apart than where the path ended, which may be a strained state.", "vibrations": "calculated", "log10_prefactor_per_second_at_250_C": 12.4}, "log10_rate_of_the_fastest_reaction_per_site_per_second": {"r²SCAN+rVV10": [4.5, 4.5, 4.4], "rev-vdW-DF2": [4.5, 4.5, 4.4], "optB88-vdW": [4.5, 4.5, 4.4], "HSE06-D3(BJ)": [4.5, 4.5, 4.4], "ωB97M-V": [4.5, 4.5, 4.3], "spread": [0.0, 0.0, 0.1]}, "other_reactions": [{"equation": "AlHMe₂ → AlC₂H₆* + H*", "r²SCAN+rVV10": {"top_eV": -0.18, "reaction_energy_eV": -2.22}}, {"equation": "O–H* + AlHMe₂ → O–AlMe₂* + H₂", "notes_on_the_results": {"doubts": ["No path was found."]}}], "notes_on_the_results": {"doubts": ["No result was reached for exchange of its H with the face's O–H, which might be fast."]}}}, "inhibitor_on_the_clean_surfaces": {"TiN(100)": {"cell": "1.16 nm², 104 atoms before the gas, 3×3 k-points and 510 eV", "whole_molecule": {"held_by": "1 bond between its N and the face's Ti", "shortest_distances_Å": {"its N to the face's Ti": 2.53}, "its_most_stretched_bond": "Si–N, by 3%", "bader_charge_of_the_bound_molecule_e": -0.07, "binding_energy_eV": {"r²SCAN+rVV10": -1.21, "rev-vdW-DF2": -0.98, "optB88-vdW": -1.16, "spread": "0.23 eV (19%)"}, "vibrations": "calculated", "desorption": {"log10_prefactor_per_second_at_250_C": 19.3, "log10_rate_constant_per_second": {"r²SCAN+rVV10": [6.1, 8.7, 10.4], "rev-vdW-DF2": [8.9, 10.9, 12.2], "optB88-vdW": [6.8, 9.2, 10.8], "spread": [2.8, 2.2, 1.8]}}}, "fastest_reaction_by_r²SCAN+rVV10_at_250_C": {"equation": "SiMe₃(NMe₂) → C₅H₁₄NSi* + H*, by C–H scission, on the face's metal atoms", "doubts": ["Some of these results are doubtful; see the notes after them."], "sort": "scission of one of its C–H bonds on the face's metal atoms", "lengths_at_its_top_Å": {"C–H, parting": 1.67}, "bader_charge_of_the_gas's_atoms_at_its_end_e": -1.1, "barrier_eV": {"r²SCAN+rVV10": 1.55, "rev-vdW-DF2": 1.55, "optB88-vdW": 1.56, "spread": "0.01 eV (1%)"}, "top_eV": {"r²SCAN+rVV10": 0.33, "rev-vdW-DF2": 0.57, "optB88-vdW": 0.41, "spread": "0.24 eV (73%)"}, "vibrations": "calculated", "log10_prefactor_per_second_at_250_C": 12.3, "notes_on_the_results": {"doubts": ["By r²SCAN+rVV10 at 250 °C its H could return within a second, so its rate holds only if that H is carried off."]}}, "log10_rate_of_the_fastest_reaction_per_site_per_second": {"r²SCAN+rVV10": [-4.5, -4.0], "rev-vdW-DF2": [-7.8, -6.7, -5.9], "optB88-vdW": [-5.9, -4.6]}, "other_reactions": [{"equation": "SiMe₃(NMe₂) → C₅H₁₄NSi* + H*, by C–H scission, with the H going to the face's N", "r²SCAN+rVV10": {"top_eV": -0.11}, "notes_on_the_results": {"doubts": ["At 250 °C its product mostly falls back."]}}, {"equation": "SiMe₃(NMe₂) → SiMe₃* + NMe₂*", "r²SCAN+rVV10": {"top_eV": 0.04}, "notes_on_the_results": {"doubts": ["At 250 °C its product mostly falls back."]}}]}, "SiO₂": {"cell": "1.45 nm², 101 atoms before the gas, 1×1 k-points and 540 eV", "whole_molecule": {"held_by": "1 hydrogen bond between its N and the face's H", "shortest_distances_Å": {"its N to the face's H": 1.61}, "its_most_stretched_bond": "Si–N, by 3%", "bader_charge_of_the_bound_molecule_e": 0.12, "binding_energy_eV": {"r²SCAN+rVV10": -1.08, "rev-vdW-DF2": -1.06, "optB88-vdW": -1.3, "HSE06-D3(BJ)": -1.18, "ωB97M-V": -1.06, "spread": "0.24 eV (22%)"}, "vibrations": "calculated", "desorption": {"log10_prefactor_per_second_at_250_C": 18.4, "log10_rate_constant_per_second": {"r²SCAN+rVV10": [6.5, 8.8, 10.3], "rev-vdW-DF2": [6.8, 9.0, 10.5], "optB88-vdW": [4.0, 6.7, 8.6], "HSE06-D3(BJ)": [5.4, 7.9, 9.6], "ωB97M-V": [6.9, 9.1, 10.6], "spread": [2.9, 2.4, 2.0]}}}, "fastest_reaction_by_r²SCAN+rVV10_at_250_C": {"equation": "O–H* + SiMe₃(NMe₂) → O–SiMe₃* + HNMe₂", "doubts": ["Some of these results are doubtful; see the notes after them."], "sort": "exchange of its NMe₂ with the face's O–H", "lengths_at_its_top_Å": {"O–H, parting": 2.16, "H–N, forming": 1.02, "Si–O, forming": 1.93}, "barrier_eV": {"r²SCAN+rVV10": 0.45, "rev-vdW-DF2": 0.48, "optB88-vdW": 0.43, "HSE06-D3(BJ)": 0.54, "ωB97M-V": 0.38, "spread": "0.16 eV (36%)"}, "top_eV": {"r²SCAN+rVV10": -0.64, "rev-vdW-DF2": -0.59, "optB88-vdW": -0.87, "HSE06-D3(BJ)": -0.64, "ωB97M-V": -0.68, "spread": "0.28 eV (44%)"}, "reaction_energy_with_the_by_product_in_the_gas_eV": {"r²SCAN+rVV10": -0.99, "rev-vdW-DF2": -0.92, "optB88-vdW": -1.02, "HSE06-D3(BJ)": -1.01, "ωB97M-V": -1.0, "spread": "0.10 eV (10%)"}, "desorption_barrier_of_the_by_product_eV": {"r²SCAN+rVV10": 0.51, "rev-vdW-DF2": 0.47, "optB88-vdW": 0.66, "HSE06-D3(BJ)": 0.54, "ωB97M-V": 0.54, "spread": "0.19 eV (37%)"}, "vibrations": "calculated", "log10_prefactor_per_second_at_250_C": 12.1, "notes_on_the_results": {"doubts": ["An approximate top stands in for its transition state, so its rate is rough.", "Its top is a saddle that a separate search of ours found, and wasn't converged again here."]}}, "log10_rate_of_the_fastest_reaction_per_site_per_second": {"r²SCAN+rVV10": [4.4, 3.3, 2.6], "rev-vdW-DF2": [3.8, 2.8, 2.2], "optB88-vdW": [5.2, 5.1, 4.4], "HSE06-D3(BJ)": [4.1, 3.3, 2.6], "ωB97M-V": [4.8, 3.7, 2.9], "spread": [1.4, 2.3, 2.2]}}}, "inhibitor_layers": {"TiN(100)": {"form": "a layer of SiC₅H₁₄N from SiMe₃(NMe₂), held by C–Ti and N–Ti bonds (SiMe₃(NMe₂) → SiC₅H₁₄N* + ½ H₂)", "doubts": ["Some of these results are doubtful; see the notes after them."], "molecules_in_the_cell": 4, "molecules_per_nm2": 2.2, "height_Å": 5.5, "bonds_to_the_face": {"C–Ti": {"for_each_molecule": 1.0, "mean_Å": 2.22}, "N–Ti": {"for_each_molecule": 1.0, "mean_Å": 2.41}}, "share_of_the_face_hidden_from_above": 0.92, "widest_opening_from_above_Å": 1.5, "widest_opening_with_one_missing_Å": 5.3, "energy_of_adding_the_first_eV": {"r²SCAN+rVV10": -0.99, "rev-vdW-DF2": -0.67, "optB88-vdW": -0.88, "spread": "0.32 eV (32%)"}, "notes_on_the_results": {"doubts": ["By r²SCAN+rVV10 this form wouldn't be taken up in 100 s at 100 Pa and then stay for a second, between 100 and 300 °C, so the layer may not form.", "The program warned of the cell with 1 molecule (density in vacuum).", "The program warned of the cell with 2 molecules (density in vacuum).", "The program warned of the cell with 3 molecules (density in vacuum).", "The program warned of the cell with 4 molecules (density in vacuum).", "The program warned of the cell with 5 molecules (density in vacuum).", "The program warned of the layer with a hole (density in vacuum)."]}}, "SiO₂": {"form": "a layer of SiC₃H₉ from SiMe₃(NMe₂), held by Si–O bonds, in place of some of the face's H (SiMe₃(NMe₂) + H* → SiC₃H₉* + C₂H₇N)", "molecules_in_the_cell": 4, "molecules_per_nm2": 2.8, "height_Å": 3.1, "bonds_to_the_face": {"Si–O": {"for_each_molecule": 1.0, "mean_Å": 1.67}}, "share_of_the_face_hidden_from_above": 0.79, "widest_opening_from_above_Å": 3.2, "widest_opening_with_one_missing_Å": 5.1, "face's_protons_left_in_the_cell": {"O–H": 2}, "energy_of_adding_the_first_eV": {"r²SCAN+rVV10": -1.06, "rev-vdW-DF2": -0.97, "optB88-vdW": -1.11, "HSE06-D3(BJ)": -1.12, "ωB97M-V": -1.06, "spread": "0.15 eV (14%)"}, "loss_by_heat": {"equation": "C₃H₉OSi* + H* → C₃H₁₀OSi", "doubts": ["Some of these results are doubtful; see the notes after them."], "top_eV": {"r²SCAN+rVV10": 1.49, "rev-vdW-DF2": 1.39, "optB88-vdW": 1.46, "HSE06-D3(BJ)": 1.59, "ωB97M-V": 1.52, "spread": "0.20 eV (13%)"}, "reaction_energy_with_the_by_product_in_the_gas_eV": {"r²SCAN+rVV10": 2.16, "rev-vdW-DF2": 1.95, "optB88-vdW": 2.21, "HSE06-D3(BJ)": 2.31, "ωB97M-V": 2.17, "spread": "0.36 eV (17%)"}, "vibrations": "calculated and estimated", "log10_rate_per_molecule_per_second": {"r²SCAN+rVV10": [-5.6, -1.4, 1.1], "rev-vdW-DF2": [-3.7, -0.4, 1.9], "optB88-vdW": [-6.0, -1.5, 1.2], "HSE06-D3(BJ)": [-7.2, -2.5, 0.2], "ωB97M-V": [-5.7, -1.7, 0.8], "spread": [3.5, 2.1, 1.7]}, "notes_on_the_results": {"doubts": ["Its top has no imaginary vibration among the atoms that were moved, so it's very flat, or needs more of the face to move.", "A path with a saddle 0.28 eV lower was passed over, for its poorer product or its other stages.", "The step C₃H₉OSi* + H* → C₃H₁₀OSi uses up a cell's 2 remaining acidic H, so by itself it can take at most 2 of its 4 molecules, and only thins the layer.", "The layer is crowded, in that its weakest molecule gains 0.4 eV less than a lone one in r²SCAN+rVV10. Any one molecule's loss can relieve that, so a fast loss may only thin the layer."]}}, "loss_by_H₂": {"equation": "C₃H₉Si* + H₂ → C₃H₁₀Si + H*", "doubts": ["Some of these results are doubtful; see the notes after them."], "top_eV": {"r²SCAN+rVV10": 2.46, "rev-vdW-DF2": 2.38, "optB88-vdW": 2.44, "HSE06-D3(BJ)": 2.45, "ωB97M-V": 2.59, "spread": "0.21 eV (9%)"}, "reaction_energy_with_the_by_product_in_the_gas_eV": {"rev-vdW-DF2": 1.13, "optB88-vdW": 1.4, "HSE06-D3(BJ)": 1.21, "ωB97M-V": 1.29}, "vibrations": "calculated", "log10_rate_per_molecule_per_second": {"rev-vdW-DF2": [-24.9, -19.4, -15.7], "optB88-vdW": [-25.6, -20.0, -16.1], "HSE06-D3(BJ)": [-25.7, -16.2], "ωB97M-V": [-27.4, -21.4, -17.4]}, "notes_on_the_results": {"doubts": ["The layer is crowded, in that its weakest molecule gains 0.4 eV less than a lone one in r²SCAN+rVV10. Any one molecule's loss can relieve that, so a fast loss may only thin the layer."]}}}}, "precursor_on_a_full_layer": {"TiN(100)": "It wasn't calculated, since this layer isn't shown to stay at any of these temperatures, by any of the methods.", "SiO₂": {"note": "These take the layer as given, though r²SCAN+rVV10 doesn't show it to stay at 350 °C.", "cell": "1.45 nm², with 149 atoms in the slab and its layer, 1×1 k-points and a cutoff of 540 eV", "not_searched": ["The clean face's reaction O–H* + AlHMe₂ → O–AlMe₂* + H₂ wasn't searched here."], "whole_molecule": {"held_by": "bonding of its Al to the face's O", "shortest_distances_Å": {"its Al to the face's O": 2.04}, "height_of_its_Al_above_the_undisturbed_layer's_highest_heavy_atom_Å": -2.0, "bader_charge_of_the_bound_molecule_e": 0.08, "binding_energy_eV": {"r²SCAN+rVV10": -0.81, "rev-vdW-DF2": -0.52, "optB88-vdW": -0.79, "HSE06-D3(BJ)": -0.71, "ωB97M-V": -0.92, "spread": "0.40 eV (49%)"}, "vibrations": "estimated", "desorption": {"log10_prefactor_per_second_at_250_C": 19.6, "log10_rate_constant_per_second": {"r²SCAN+rVV10": [10.4, 12.2, "at once"], "rev-vdW-DF2": ["at once", "at once", "at once"], "optB88-vdW": [10.6, 12.4, "at once"], "HSE06-D3(BJ)": [11.6, "at once", "at once"], "ωB97M-V": [9.0, 11.1, 12.4]}}}, "fastest_reaction_by_r²SCAN+rVV10_at_250_C": {"equation": "O–H* + AlHMe₂ → O–AlHMe* + CH₄", "doubts": ["Some of these results are doubtful; see the notes after them."], "sort": "exchange of its Me with the face's O–H", "lengths_at_its_top_Å": {"O–H, parting": 1.19, "Al–C, parting": 2.04, "H–C, forming": 1.46, "Al–O, forming": 2.83}, "barrier_eV": {"r²SCAN+rVV10": 0.85, "rev-vdW-DF2": 0.71, "optB88-vdW": 0.81, "HSE06-D3(BJ)": 0.91, "ωB97M-V": 1.0, "spread": "0.29 eV (34%)"}, "top_eV": {"r²SCAN+rVV10": 0.05, "rev-vdW-DF2": 0.18, "optB88-vdW": 0.02, "HSE06-D3(BJ)": 0.2, "ωB97M-V": 0.07, "spread": "0.18 eV"}, "reaction_energy_with_the_by_product_in_the_gas_eV": {"r²SCAN+rVV10": -2.06, "rev-vdW-DF2": -1.85, "optB88-vdW": -2.04, "HSE06-D3(BJ)": -1.97, "ωB97M-V": -2.12, "spread": "0.27 eV (13%)"}, "desorption_barrier_of_the_by_product_eV": "The products lie under 0.1 eV higher apart than where the path ended, which may be a strained state.", "vibrations": "calculated and from the clean face and estimated", "log10_prefactor_per_second_at_250_C": 13.2, "notes_on_the_results": {"doubts": ["Other bonds changed too, or an inhibitor was pushed up, and the energies include that."]}}, "log10_rate_of_the_fastest_reaction_per_site_per_second": {"r²SCAN+rVV10": [-2.7, -2.6, -2.5], "rev-vdW-DF2": [-4.3, -3.9, -3.6], "optB88-vdW": [-2.4, -2.4, -2.3], "HSE06-D3(BJ)": [-3.2, -3.0, -2.9], "ωB97M-V": [-1.4, -1.6, -1.7], "spread": [2.9, 2.3, 1.9]}, "other_reactions": [{"equation": "AlHMe₂ → AlC₂H₆* + H*", "r²SCAN+rVV10": {"top_eV": -0.12, "reaction_energy_eV": -2.25}}, {"equation": "O–[C₃H₉Si]* + AlHMe₂ → O–AlHMe* + [C₃H₉Si]Me, where the inhibitor's group is in square brackets", "r²SCAN+rVV10": {"top_eV": 0.52, "reaction_energy_with_the_by_product_in_the_gas_eV": -1.18}}]}}, "precursor_on_a_layer_with_one_molecule_missing": {"TiN(100)": "It wasn't calculated, since this layer isn't shown to stay at any of these temperatures, by any of the methods.", "SiO₂": {"note": "These take the layer as given, though r²SCAN+rVV10 doesn't show it to stay at 350 °C.", "cell": "1.45 nm², with 137 atoms in the slab and its layer, 1×1 k-points and a cutoff of 540 eV", "not_searched": ["The clean face's reaction O–H* + AlHMe₂ → O–AlMe₂* + H₂ wasn't searched here."], "whole_molecule": {"held_by": "bonding of its Al to the face's O", "shortest_distances_Å": {"its Al to the face's O": 2.0}, "height_of_its_Al_above_the_undisturbed_layer's_highest_heavy_atom_Å": -0.3, "bader_charge_of_the_bound_molecule_e": 0.02, "binding_energy_eV": {"r²SCAN+rVV10": -0.99, "rev-vdW-DF2": -0.83, "optB88-vdW": -1.0, "HSE06-D3(BJ)": -0.98, "ωB97M-V": -0.98, "spread": "0.17 eV (17%)"}, "vibrations": "estimated", "desorption": {"log10_prefactor_per_second_at_250_C": 18.9, "log10_rate_constant_per_second": {"r²SCAN+rVV10": [7.7, 9.9, 11.3], "rev-vdW-DF2": [9.7, 11.4, 12.6], "optB88-vdW": [7.6, 9.8, 11.2], "HSE06-D3(BJ)": [7.8, 10.0, 11.4], "ωB97M-V": [7.8, 10.0, 11.4], "spread": [2.1, 1.6, 1.4]}}}, "fastest_reaction_by_r²SCAN+rVV10_at_250_C": {"equation": "O–H* + AlHMe₂ → O–AlHMe* + CH₄", "sort": "exchange of its Me with the face's O–H", "lengths_at_its_top_Å": {"O–H, parting": 1.09, "Al–C, parting": 2.12, "H–C, forming": 1.6, "Al–O, forming": 1.96}, "barrier_eV": {"r²SCAN+rVV10": 0.64, "rev-vdW-DF2": 0.66, "optB88-vdW": 0.67, "HSE06-D3(BJ)": 0.72, "ωB97M-V": 0.72, "spread": "0.08 eV (12%)"}, "top_eV": {"r²SCAN+rVV10": -0.35, "rev-vdW-DF2": -0.16, "optB88-vdW": -0.33, "HSE06-D3(BJ)": -0.26, "ωB97M-V": -0.26, "spread": "0.19 eV (54%)"}, "reaction_energy_with_the_by_product_in_the_gas_eV": {"r²SCAN+rVV10": -2.48, "rev-vdW-DF2": -2.26, "optB88-vdW": -2.43, "HSE06-D3(BJ)": -2.36, "ωB97M-V": -2.45, "spread": "0.22 eV (9%)"}, "desorption_barrier_of_the_by_product_eV": {"r²SCAN+rVV10": 0.19, "rev-vdW-DF2": 0.18, "optB88-vdW": 0.27, "HSE06-D3(BJ)": 0.21, "ωB97M-V": 0.21, "spread": "0.09 eV (47%)"}, "vibrations": "calculated and from the clean face and estimated", "log10_prefactor_per_second_at_250_C": 13.2}, "log10_rate_of_the_fastest_reaction_per_site_per_second": {"r²SCAN+rVV10": [2.5, 1.7, 1.2], "rev-vdW-DF2": [0.3, -0.1, -0.3], "optB88-vdW": [2.3, 1.5, 1.1], "HSE06-D3(BJ)": [1.5, 0.9, 0.5], "ωB97M-V": [1.4, 0.9, 0.5], "spread": [2.2, 1.8, 1.5]}, "other_reactions": [{"equation": "AlHMe₂ → AlC₂H₆* + H*", "doubts": ["Some of these results are doubtful; see the notes after them."], "r²SCAN+rVV10": {"top_eV": -0.2, "reaction_energy_eV": -1.38}, "notes_on_the_results": {"doubts": ["At 250 °C its product mostly falls back.", "Other bonds changed too, or an inhibitor was pushed up, and the energies include that."]}}, {"equation": "O–[C₃H₉Si]* + AlHMe₂ → O–AlHMe* + [C₃H₉Si]Me, where the inhibitor's group is in square brackets", "r²SCAN+rVV10": {"top_eV": 0.61, "reaction_energy_with_the_by_product_in_the_gas_eV": -0.52}}]}}, "comparison": {"about": "These are calculated steps on ideal slabs, and no forecast of whether or where a film grows, even where the methods agree. A rule that we built on such steps called 22 of 50 published cases of selective deposition rightly (44%), where always saying “no selectivity” gets 25. What follows comes from the same states as the rates above. The precursor's uptake is how often an empty site gains it for at least a second. Where the bound molecule stays that long, every collision is assumed to count, less any that a calculated saddle before that state turns back. Otherwise it's the collisions times the chance of its likeliest reaction that leaves its central atom there. It has a range where a product can fall back or carry that atom off, or where the whole molecule, if it ignored its neighbours, would fill most sites but leaves within a second, as the further step that uses that state up takes a second or no time. Where r²SCAN+rVV10 has a by-product leave within that second, its calculated exit is the further step, and gives no range. By our own criterion the inhibitor stays where a lone molecule takes the layer's form within 100 s at 100 Pa, and then can't return to the gas within a second. A form that loses an H to a metal, or an acidic one to a bare metallic nitride's N or a metal's adsorbed O (whose hop to the metal is assumed), stays instead unless it's over 0.2 eV uphill in free energy, with that H adsorbed or gone as H₂ at 0.1 Pa, and always where we lack the H's energy. The layer is then taken to be complete, unless heat removes one of its molecules, or takes one over the top of a scission on a metal (other than a β hydrogen's), within a second, which may only thin it, and the precursor then has no rate. Nor has it where a form that wouldn't last crosses such a top, or loses one of two fragments other than H, sooner than it returns to the gas. Otherwise, where no form stays the surface is taken to be clean, though a few molecules may still break there, and where only another form does, whose layer wasn't calculated, the precursor has no rate. A layer is full by our own cut-off on what a further molecule gains, and a missing molecule's site is as it was before the inhibitor came. Further bonds, cross-links and reactions of a molecule's leftover ligands are left out, and only a few sorts of loss were searched. A form that has given off a by-product is assumed not to return, though on a hydroxylated oxide it might, by taking a neighbouring OH's proton.", "the_inhibitor's_fate": {"TiN(100)": {"r²SCAN+rVV10": ["reacts too slowly to stay", "reacts too slowly to stay", "reacts too slowly to stay"], "rev-vdW-DF2": ["reacts too slowly to stay", "reacts too slowly to stay", "reacts too slowly to stay"], "optB88-vdW": ["reacts too slowly to stay", "reacts too slowly to stay", "reacts too slowly to stay"]}, "SiO₂": {"r²SCAN+rVV10": ["stays", "stays", "is thinned by heat"], "rev-vdW-DF2": ["stays", "stays", "is thinned by heat"], "optB88-vdW": ["stays", "stays", "is thinned by heat"], "HSE06-D3(BJ)": ["stays", "stays", "is thinned by heat"], "ωB97M-V": ["stays", "stays", "is thinned by heat"]}}, "log10_of_the_precursor's_uptake_on_TiN(100)_over_that_on_SiO₂": {"without the inhibitor": {"r²SCAN+rVV10": [0.0, 0.0, 0.0], "rev-vdW-DF2": [0.0, 0.0, "-3.3 to 0.0"], "optB88-vdW": [0.0, 0.0, "-2.6 to 0.0"], "spread": [0.0, 0.0, 3.3]}}, "at_250_C": {"the inhibitor": "By r²SCAN+rVV10, on TiN(100) the inhibitor reacts too slowly to stay, and on SiO₂ it stays. On TiN(100) the inhibitor would react in about 10^4.5 s, so a longer dose or a slightly lower barrier would leave some of it. On SiO₂ the inhibitor's own barrier is rough, as its top is no saddle. On SiO₂ heat removes a better-held molecule of the layer in very roughly 10^1 s (C₃H₉OSi* + H* → C₃H₁₀OSi, +2.2 eV), but that uses up the acidic H, and so only thins it. What that leaves can differ from the calculated gap. On SiO₂ one more molecule would still lower the free energy, by about 0.5 eV. On SiO₂ our full layer is denser than most measured trimethylsilyl layers on silica, so a real one may block far less.", "without the inhibitor": "By r²SCAN+rVV10, on TiN(100) the precursor binds by 2.6 eV and stays, and is assumed to be taken up at every collision, which is an upper limit, as any barrier on its way in is left out. On SiO₂ the precursor is taken up by reacting (O–H* + AlHMe₂ → O–AlHMe* + CH₄), at about 10^4 s⁻¹. Its calculated uptake is within tenfold on the two by all 3 methods. It's over 1 s⁻¹ on both by all 3 methods."}}}